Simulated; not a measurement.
{"formula": "Tl2PbHfCl8", "space_group": "P2/m", "property": "orbital make-up of the electronic states", "method": {"name": "r²SCAN+rVV10, with Löwdin's projections of the states", "program": "our DFT code", "known_error": "In our tests on 61 crystals, our DFT code and VASP agreed within 0.05 eV on a centre and 1 point on a share nine times in ten, but another choice of orbitals often changes a share by 10 to 60% of itself, and typically moves a centre by 0.1 eV, or by 0.3 for an early metal's d and 0.7 for a metal's p."}, "notes": ["Our DFT code projects the states on free atoms' orbitals, made orthogonal by Löwdin's method, and our own script averages over energy, so counts and shares are approximate.", "A shell's centre is the mean energy of the middle 80% of its filled states, over all its element's atoms, and its marks are the means around their 10% and 90% points. Its count includes its share of the bonds, so a formally empty shell has one too.", "Energies are from the valence-band top, and states are counted down to −17 eV. A shell may have gaps between its marks, so its centre is a mean and needn't be a level. Weight in a distant band can pull a mark far out, and the centre too.", "The shares of the highest filled and the lowest empty state are means over any states that are degenerate with them. Those within 0.3 eV can differ, since a flatter band nearby can outweigh that state.", "The rest of the states lies in shells that aren't named, such as most elements' outer s, or in no orbital, as between the atoms. Most metals' empty p shells aren't projected on, so their neighbours' counts and shares take in part of that weight.", "These states are calculated without spin–orbit coupling, which would split Hf 5d, Pb 6p and Tl 6p.", "The remaining notes are on the crystal's structure and ground state.", "The gap of a halide in r²SCAN+rVV10 is typically 25 to 35% too narrow, by our tests.", "With spin–orbit coupling a gap in r²SCAN+rVV10 is usually too narrow, so it needn't be nearer the real one than the gap without."], "values": {"filled_shells": {"Tl 6s": {"electrons_per_atom": 1.9, "centre_eV": -3.15, "lower_mark_eV": -4.9, "upper_mark_eV": -0.4}, "Tl 6p": {"electrons_per_atom": 0.7, "centre_eV": null, "lower_mark_eV": null, "upper_mark_eV": -1.1}, "Pb 6s": {"electrons_per_atom": 2.0, "centre_eV": -6.46, "lower_mark_eV": -7.9, "upper_mark_eV": -1.0}, "Pb 6p": {"electrons_per_atom": 1.2, "centre_eV": null, "lower_mark_eV": null, "upper_mark_eV": -1.8}, "Hf 5d": {"electrons_per_atom": 2.4, "centre_eV": null, "lower_mark_eV": null, "upper_mark_eV": -2.4}, "Cl 3p": {"electrons_per_atom": 5.4, "centre_eV": -2.36, "lower_mark_eV": -4.1, "upper_mark_eV": -1.0}}, "shares_within_0.3_eV_of_the_valence_band_top_percent": {"Cl 3p": 65, "Tl 6s": 27, "Pb 6s": 5, "Tl 6p": 2, "Hf 5d": 1, "the rest": 1}, "shares_within_0.3_eV_of_the_conduction_band_bottom_percent": {"Hf 5d": 71, "Cl 3p": 10, "Pb 6p": 8, "Tl 6p": 7, "the rest": 4}, "shares_of_the_highest_filled_state_percent": {"Cl 3p": 63, "Tl 6s": 26, "Pb 6s": 9, "Tl 6p": 2, "the rest": 1}, "shares_of_the_lowest_empty_state_percent": {"Hf 5d": 75, "Tl 6p": 9, "Pb 6p": 8, "Cl 3p": 5, "the rest": 3}}, "structure": {"cell": {"a": 6.03, "b": 8.279, "c": 7.542, "beta": 88.13}, "sites": [["Tl", "2i", 0, 0.2587, 0], ["Pb", "1g", 0.5, 0, 0.5], ["Hf", "1h", 0.5, 0.5, 0.5], ["Cl", "2m", 0.2443, 0, 0.1931], ["Cl", "2n", 0.3197, 0.5, 0.2185], ["Cl", "4o", 0.2465, 0.2866, 0.6144]], "relaxed_in": "r²SCAN+rVV10", "starting_structure": "a calculated one from the Alexandria database"}, "ground_state": {"method": "r²SCAN+rVV10", "program": "our DFT code", "energy_above_hull_meV_per_atom": 108, "magnetic_order": "none"}, "notes_on_the_results": {"notes": ["Part of Tl 6p lies far down, among the s bands, which pull its lower mark down to −14.6 eV, and can pull its centre too, which comes out at −4.95 eV, so neither is given as a value.", "Part of Pb 6p lies far down, among the s bands, which pull its lower mark down to −14.6 eV, and can pull its centre too, which comes out at −4.71 eV, so neither is given as a value.", "Part of Hf 5d lies far down, among the s bands, which pull its lower mark down to −14.8 eV, and can pull its centre too, which comes out at −4.69 eV, so neither is given as a value."]}, "run_times": {"this_property": ["Our DFT code, r²SCAN+rVV10 single point with density of states (12 atoms, 48 k-points, 504-point k-mesh for the density of states): 40 s on 16 vCPUs (Intel Xeon)."]}}